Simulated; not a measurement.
{"step": "Mo(acac)* → Mo(CH3C(O)CC(CH3)O)* + H*", "abbreviations": {"acac": "acetylacetonate, C5H7O2"}, "face": "Mo(110)", "about": "Part of a network of reactions for the thermal atomic layer deposition of Mo on itself. The slab was cut from the crystal at rev-vdW-DF2's lattice (a = 3.149 Å), and is 6.7 Å thick, with its lowest 50% of atoms held. In rev-vdW-DF2's tests of this slab with Cl, CO and an adatom, a finer k-mesh than the energies' moved an energy of adsorption by up to 0.03 eV (1.5%), a wider cell (where the site was the same) by 0.02 eV (0.8%), and more held layers by 0.02 eV (0.9%), where the percentages are of those energies' mean size. ", "method": "Plane-wave PAW DFT in our DFT code. rev-vdW-DF2 made the structures and vibrations, from starts that learned potentials proposed, and r²SCAN+rVV10, optB88-vdW and RPBE are single points on those structures. optB88-vdW is close kin to rev-vdW-DF2, so their agreement shows little, and RPBE has no dispersion, so it binds large fragments too weakly. A star marks what is adsorbed. Each fragment is alone in its cell on a clean face, where a film that grows is crowded and rough. Energies are electronic, with no zero-point energy unless they say so. The slab is Mo64, with its lowest 32 atoms held, in a cell of 1.12 nm² by 25 Å, with a dipole correction. Its k-mesh is 2×2 shifted for structures and 3×3 for energies, which are extrapolated from a Gaussian smearing of 0.2 eV. Each energy had a search for lower electronic states. rev-vdW-DF2's also tested for a magnet, and the other methods have spin only where it found one. Wavenumbers are with the slab held still, so by the reduced mass the stretch of a bond to one of its atoms is too low, by up to about half where that atom is much the lighter. Reactants and products are each at their lowest found, and apart, from runs that aren't among those timed here. Atoms count as bonded within 1.22 times the sum of their covalent radii plus 0.1 Å, and hollows of different stacking aren't told apart.", "search": "The learned potential PET-MAD began 18 scans and 40 guesses with the bonds half made, and refined the lowest, which it also tried at 24 other places. Another learned potential climbed from 32 copies of the lowest tops. DFT tried 3 of the lowest paths, and a lower one may exist. Moves between sites and conformers are taken to be faster than the step. One calculator jumped between all these structures, which is the likely cause of any warning on its trajectory's energy.", "known_errors": ["Against 15 barriers of small molecules on Ru, Rh, Ir and NiAl, derived from measurements (three are those of functionals that match molecular beams, one of them RPBE), the mean absolute error was 0.41 eV (46% of the mean size) in rev-vdW-DF2, 0.50 (55%) in r²SCAN+rVV10, 0.35 (39%) in optB88-vdW and 0.16 (18%) in RPBE. On average rev-vdW-DF2 put the 7 from the gas 0.56 eV (77%) too low, the 5 splittings on the surface 0.29 eV (31%) too low and the 3 recombinations 0.28 eV (22%) too high. In rev-vdW-DF2, 29 differences between them of over 0.2 eV (0.87 on average) were 58% off, and 86% had the right sign. So rev-vdW-DF2 missed our pass mark (0.2 eV and 25%, with differences under 50% off and 85% right in sign). RPBE met it. Trends between faces are barely tested. No measured case had a halogen, a precursor or a large ligand, or was on Mo or a silicide.", "In all 26 whole reactions that were checked against tabulated enthalpies (of metal halides, carbonyls and RuO₄), all four methods put the way from the gaseous precursor to the film too far uphill, by a mean 1.6 to 1.9 eV a molecule (47% to 57% of the mean size). Their spread doesn't show this error, and how it's shared among the steps is unknown.", "A random 162 steps were searched again on PET-MAD alone, about three times as hard and from another seed. In rev-vdW-DF2 its top was over 0.1 eV lower (about 14% of a typical barrier) in 24, and that much higher in 11. Only 10 of the lower ones were converged saddles that lead to the products, and those were at most 0.5 eV lower.", "As a test of the program alone, VASP made r²SCAN+rVV10 single points on the same structures for 1099 steps of smaller fragments without spin. Its barriers differed from our DFT code's by a mean 0.004 eV (0.6% of their mean size), and by at most 0.03."], "outcome": "The top is a saddle that was converged on DFT's forces, with a negative curvature along its mode. DFT relaxations from its two sides gave the structures before and after it. Those could stop at 0.05 eV/Å, so either may be a shelf and no true minimum.", "top_above_the_reactants_eV": {"rev-vdW-DF2": 0.57, "r²SCAN+rVV10": 0.6, "optB88-vdW": 0.59, "RPBE": 0.54, "range": "0.06 eV, 10% of their mean size (0.03 eV without RPBE)"}, "reaction_energy_eV": {"rev-vdW-DF2": -0.36, "r²SCAN+rVV10": -0.4, "optB88-vdW": -0.37, "RPBE": -0.41, "range": "0.05 eV, 13% of their mean size (0.04 eV without RPBE)", "signs": "agree"}, "rates": {"about": "By transition-state theory, at kT/h over the highest in free energy of the top and the two sides, with no tunnelling, diffusion or count of equivalent paths. Where two fragments meet, a constant is per site, and is to be multiplied by both coverages. The adsorbate's atoms vibrate harmonically on a rigid slab, with imaginary modes and those under 50 cm⁻¹ raised to that, which understates the entropy of what is loosely bound.", "°C": [200, 300, 400], "forward": {"rev-vdW-DF2_zero_point_change_to_the_top_eV": -0.12, "rev-vdW-DF2_prefactor_over_the_top_at_300_°C_per_s": "1.2e+13", "log10_rate_constant_per_s": {"rev-vdW-DF2": [8.2, 9.1, 9.8], "r²SCAN+rVV10": [8.0, 8.9, 9.6], "optB88-vdW": [8.0, 8.9, 9.6], "RPBE": [8.5, 9.4, 10.0], "range": [0.5, 0.5, 0.4], "range_without_RPBE": [0.2, 0.2, 0.2]}}, "backward": {"rev-vdW-DF2_zero_point_change_to_the_top_eV": -0.01, "rev-vdW-DF2_prefactor_over_the_top_at_300_°C_per_s": "5.9e+12", "log10_rate_constant_per_s": {"rev-vdW-DF2": [2.9, 4.7, 5.9], "r²SCAN+rVV10": [2.2, 4.1, 5.4], "optB88-vdW": [2.6, 4.4, 5.6], "RPBE": [2.8, 4.5, 5.8], "range": [0.7, 0.6, 0.5], "range_without_RPBE": [0.7, 0.6, 0.5]}}}, "in_rev-vdW-DF2": {"apart": {"Mo(acac)*": "Mo to 4 Mo; C to 1 Mo (×2); O to 2 Mo; C to 2 Mo", "Mo(CH3C(O)CC(CH3)O)*": "Mo to 4 Mo; C to 2 Mo; C to 1 Mo; O to 2 Mo", "H*": "H to 3 Mo"}, "along_the_path": {"before": {"eV_against_the_top_on_the_structures_mesh": -0.37, "parting_C8–H9_Å": 1.14, "bonded": "Mo to 4 Mo; C to 2 Mo; H to 1 Mo; C to 1 Mo; O to 2 Mo"}, "top": {"eV_against_the_top_on_the_structures_mesh": 0.0, "parting_C8–H9_Å": 1.59, "bonded": "Mo to 4 Mo; C to 2 Mo (×2); H to 1 Mo; O to 2 Mo"}, "after": {"eV_against_the_top_on_the_structures_mesh": -0.63, "parting_C8–H9_Å": 2.7, "bonded": "Mo to 4 Mo; C to 2 Mo; H to 3 Mo; C to 1 Mo; O to 2 Mo"}}, "at_the_top": {"bonds_to_the_slab_Å": {"Mo1–Mo(s)": [2.38, 2.49, 2.64, 3.03], "C8–Mo(s)": [2.29, 2.31], "H9–Mo(s)": [1.83], "C10–Mo(s)": [2.27, 2.69], "O15–Mo(s)": [2.1, 2.15]}, "own_bonds_Å": {"C2–C6": 1.5, "Mo1–O7": 2.04, "C6–O7": 1.29, "C6–C8": 1.43, "C8–C10": 1.48, "C10–C11": 1.51, "C10–O15": 1.43}, "bader_charge_e": -1.3, "bader_charges_e": {"Mo1": 0.32, "C2": 0.02, "C6": 0.72, "O7": -1.15, "C8": -0.39, "C10": 0.23, "C11": 0.04, "O15": -1.06}, "work_function_eV": {"clean": 4.84, "with_it": 4.12}, "d_band_centre_of_the_bonded_atoms_when_clean_eV": -0.21, "largest_move_of_a_slab_atom_Å": 0.23, "wavenumbers_cm-1": "990i 48 81 106 124 153 157 161 216 238 263 286 302 316 351 391 454 498 565 602 618 746 765 839 962 978 988 1005 1070 1183 1287 1331 1339 1352 1409 1413 1433 1446 1532 2911 2956 2978 3020 3036 3051", "structure_Å": "Mo1 0.00 0.00 1.85; C2 3.68 0.03 4.13; H3 3.84 -0.72 4.92; H4 4.65 0.31 3.72; H5 3.21 0.91 4.59; C6 2.75 -0.49 3.07; O7 1.52 -0.10 3.20; C8 3.10 -1.36 1.98; H9 1.92 -2.37 1.65; C10 4.25 -2.29 2.03; C11 5.28 -2.33 3.14; H12 5.80 -1.38 3.25; H13 6.03 -3.09 2.89; H14 4.81 -2.62 4.10; O15 3.90 -3.63 1.68; Mo(s) -1.14 -1.23 0.01; Mo(s) -2.04 1.37 0.08; Mo(s) 1.65 -1.26 0.22; Mo(s) 0.71 1.35 0.02; Mo(s) 4.38 -1.15 0.08; Mo(s) 5.24 -3.86 0.08; Mo(s) 2.47 -3.80 0.07"}}, "run_times": ["a search for a fragment's poses with the learned potential PET-MAD (79 atoms): 266 s on 16 vCPUs (AMD EPYC).", "a search for a step's saddles with the learned potential PET-MAD (79 atoms): 579 s on 16 vCPUs (AMD EPYC).", "rev-vdW-DF2 search for a saddle and its ends in our DFT code, with the learned potential PET-MAD choosing the steps, 2 runs (79 atoms): 501 to 825 s each on 16 vCPUs (AMD EPYC).", "rev-vdW-DF2 relaxation of a slab in our DFT code (64 atoms): 29 s on 16 vCPUs (AMD EPYC).", "rev-vdW-DF2 single point on a slab in our DFT code, with a search for lower electronic states, 3 runs (64 to 79 atoms): 20 to 361 s each on 16 vCPUs (AMD EPYC).", "r²SCAN+rVV10 single point on a slab in our DFT code, with a search for lower electronic states, 2 runs (64 to 79 atoms): 166 to 235 s each on 16 vCPUs (AMD EPYC, Intel Xeon).", "optB88-vdW single point on a slab in our DFT code, with a search for lower electronic states, 2 runs (64 to 79 atoms): 41 to 82 s each on 16 vCPUs (AMD EPYC, Intel Xeon).", "RPBE single point on a slab in our DFT code, with a search for lower electronic states, 2 runs (64 to 79 atoms): 45 to 99 s each on 16 vCPUs (AMD EPYC).", "searches for saddles and their ends with a learned potential, and not DFT (79 atoms): 6 s on one shared H100.", "rev-vdW-DF2 force constants of an adsorbate by finite differences in our DFT code, 3 runs (79 atoms): 498 to 1,746 s each on 16 vCPUs (AMD EPYC, Intel Xeon)."]}